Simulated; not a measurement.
{"formula": "Au8Zn3In2", "space_group": "Cmmm", "property": "plasma frequency and Fermi velocity", "method": {"name": "r²SCAN", "program": "The DFT code and BoltzTraP2 26.3.1", "known_error": "In our tests on 28 metals, its plasma frequencies missed the measured ones by 13% in the median and were mostly too high, most of all in the magnets Fe and FeSn, at 1.7 and 2.6 times the measured."}, "notes": ["BoltzTraP2 interpolated the bands from 2527 irreducible k-points. The sums over the Fermi surface are at 300 K, without spin–orbit coupling. The plasma frequency is Drude's, unscreened. All electrons are taken to have one mean free path λ, which isn't calculated. Correlations that make electrons heavier are left out."], "structure": {"cell": {"a": 7.913, "b": 15.456, "c": 4.077}, "sites": [["Au", "4i", 0, 0.1214, 0], ["Au", "4i", 0, 0.3806, 0], ["Au", "8q", 0.2434, 0.1133, 0.5], ["Zn", "2c", 0.5, 0, 0.5], ["Zn", "4g", 0.2351, 0, 0], ["In", "4j", 0, 0.2516, 0.5]], "relaxed_in": "r²SCAN", "starting_structure": "a calculated one from the Alexandria database"}, "values": {"plasma_frequency_eV": 6.93, "rms_fermi_velocity_1e5_m_per_s": 10.3, "resistivity_times_mean_free_path_1e-16_ohm_m2": 11.1, "lowest_plasma_frequency_eV": 6.77, "highest_plasma_frequency_eV": 7.1, "resistivity_times_mean_free_path_along_best_axis_1e-16_ohm_m2": 10.4, "resistivity_times_mean_free_path_along_worst_axis_1e-16_ohm_m2": 11.9}, "ground_state": {"method": "r²SCAN", "program": "dft", "energy_above_hull_meV_per_atom": 60, "magnetic_order": "none"}, "notes_on_the_results": {"notes": ["The plasma frequency is 7.10 eV along c, 6.93 along b and 6.77 along a, with a root mean square of 6.93. On their own k-mesh, these sums have 0.33 states per eV and atom at the Fermi level.", "The resistivity times λ is 10.4 × 10⁻¹⁶ Ω m² along c, 11.2 along a and 11.9 along b, with a harmonic mean of 11.1."]}, "run_times": {"this_property": ["r²SCAN single point with band energies, 12 runs (13 atoms, 192 k-points): from 22 s (bands at 474 k-points) to 65 s (bands at 320 k-points) on 16 vCPUs, summing to 9.0 min.", "BoltzTraP2, band interpolation and Boltzmann transport, 5 runs (13 atoms, 7 bands): from 14 s (63 irreducible k-points) to 51 s (2,527 irreducible k-points) on 4 vCPUs (AMD EPYC), summing to 1.9 min.", "Together these used 2.5 vCPU-hours."]}}